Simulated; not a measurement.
{"formula": "Ca3Ga5", "space_group": "Cmcm", "property": "Seebeck coefficient against doping and temperature", "of": {"carriers": "electrons"}, "method": {"name": "Boltzmann equation at a constant relaxation time, on HSE06's bands with spin–orbit coupling, as our own script fitted them to its levels and r²SCAN's", "program": "The DFT code and BoltzTraP2 26.3.1", "known_error": "In our tests on five undoped semimetals at 300 K, it had the wrong sign in two, and missed the measured coefficients by 8 to 79 μV/K, while it gave another, Fe₂VAl, a false gap of about 1 eV. In later tests with the DFT code on ScAs and WSi₂, whose bands overlap by over 1 eV, it had the right signs, and missed their small coefficients by up to 7 μV/K. Our only test on a doped crystal whose bands overlap by over 0.1 eV in r²SCAN was Cu₃SbSe₄, which is really a semiconductor, and there it missed measured coefficients by up to 370 μV/K. Our checks add no k-points between the lines that a note describes, so a value can occasionally be off by several times what they show, above all where many bands cross near an edge, as in a supercell."}, "notes": ["Each mass is that of one parabolic band with as many electrons and the same conductivity or Seebeck coefficient. Those are of the electrons alone, and count the undoped crystal's own among them. The Seebeck mass is null where no such band was found.", "The values without an axis are for grains of all orientations side by side.", "While one sign of carrier conducts, the coefficient depends on how the relaxation time changes with energy, and not on its length. The second set of values has scattering in proportion to the density of states, which in doped crystals missed measurements by more, nearly always falling short, and sometimes had the wrong sign. Among undoped semimetals it had the measured sign in CoSi, NbP, NbAs, TaAs and ScAs, but on r²SCAN's bands not in Fe₂VAl.", "Doping only moves the Fermi level in the static crystal's bands, which is crude at 10²¹ per cm³. Phonon drag and polarons are left out, and whether the crystal can be so doped or so heated isn't calculated."], "caution": "Some of these results are doubtful; see the notes after them.", "structure": {"cell": {"a": 4.424, "b": 10.715, "c": 14.946}, "sites": [["Ca", "4c", 0, 0.1294, 0.25], ["Ca", "8f", 0, 0.4107, 0.1094], ["Ga", "4c", 0, 0.8353, 0.25], ["Ga", "8f", 0, 0.116, 0.0335], ["Ga", "8f", 0, 0.2922, 0.5996]], "relaxed_in": "r²SCAN", "starting_structure": "a calculated one from the Materials Project"}, "values": {"net_doping_per_cm3": [1e+18, 1e+19, 1e+20, 1e+21], "seebeck_coefficient_microvolt_per_K": {"300 K": [5, 5, 6, 8], "600 K": [11, 11, 12, 15], "900 K": [17, 17, 17, 21]}, "seebeck_coefficient_with_scattering_by_density_of_states_microvolt_per_K": {"300 K": [3, 3, 3, 4], "600 K": [6, 7, 7, 10], "900 K": [10, 10, 11, 18]}, "seebeck_coefficient_by_axis_microvolt_per_K": {"a": {"300 K": [3, 3, 4, 7], "600 K": [7, 7, 8, 14], "900 K": [12, 12, 13, 19]}, "b": {"300 K": [3, 3, 3, 2], "600 K": [7, 7, 7, 5], "900 K": [11, 11, 11, 8]}, "c": {"300 K": [12, 12, 12, 14], "600 K": [24, 24, 24, 28], "900 K": [34, 34, 35, 36]}}, "conductivity_over_relaxation_time_1e18_per_ohm_m_s": {"300 K": [200, 200, 200, 180], "600 K": [200, 200, 190, 180], "900 K": [190, 190, 190, 180]}, "conductivity_over_relaxation_time_by_axis_1e18_per_ohm_m_s": {"a": {"300 K": [360, 360, 360, 330], "600 K": [350, 350, 350, 330], "900 K": [350, 350, 340, 320]}, "b": {"300 K": [96, 96, 95, 93], "600 K": [96, 96, 96, 92], "900 K": [98, 97, 97, 93]}, "c": {"300 K": [140, 140, 130, 110], "600 K": [140, 140, 130, 110], "900 K": [140, 140, 130, 110]}}, "undoped_seebeck_coefficient_microvolt_per_K": {"300 K": 5, "600 K": 11, "900 K": 17}, "undoped_seebeck_coefficient_with_scattering_by_density_of_states_microvolt_per_K": {"300 K": 3, "600 K": 6, "900 K": 10}, "undoped_seebeck_coefficient_by_axis_microvolt_per_K": {"a": {"300 K": 3, "600 K": 7, "900 K": 12}, "b": {"300 K": 3, "600 K": 7, "900 K": 11}, "c": {"300 K": 12, "600 K": 24, "900 K": 34}}, "undoped_conductivity_over_relaxation_time_1e18_per_ohm_m_s": {"300 K": 200, "600 K": 200, "900 K": 190}, "undoped_conductivity_over_relaxation_time_by_axis_1e18_per_ohm_m_s": {"a": {"300 K": 360, "600 K": 350, "900 K": 350}, "b": {"300 K": 96, "600 K": 97, "900 K": 98}, "c": {"300 K": 140, "600 K": 140, "900 K": 140}}, "undoped_carriers_of_each_sign_per_cm3": {"300 K": 3.1e+21, "600 K": 3.1e+21, "900 K": 3.1e+21}, "fermi_level_above_the_conduction_band_bottom_eV": {"300 K": [1.18, 1.18, 1.19, 1.29], "600 K": [1.18, 1.19, 1.19, 1.29], "900 K": [1.19, 1.19, 1.2, 1.29]}, "conductivity_mass_in_electron_masses": {"300 K": [1.7, 1.7, 1.7, 1.8], "600 K": [1.7, 1.7, 1.7, 1.8], "900 K": [1.7, 1.7, 1.7, 1.8]}, "seebeck_mass_in_electron_masses": {"300 K": [null, null, null, null], "600 K": [null, null, null, null], "900 K": [null, null, null, 0.12]}, "overlap_of_these_bands_eV": 2.04}, "ground_state": {"method": "r²SCAN", "program": "dft", "energy_above_hull_meV_per_atom": 0, "magnetic_order": "none"}, "notes_on_the_results": {"notes": ["The bands are r²SCAN's, corrected by a fit to HSE06's own levels at 60 k-points. Near the edges the fit misses a point that is left out of it by about 17 meV, on average.", "The bands have an overlap of 2.04 eV. A narrow gap or an overlap can change much with the method, and these results with it. HSE06 was made self-consistent on a thin k-mesh, which can widen a narrow gap by about 0.05 eV.", "The sums count the calculated bands' states within 1.2 eV of the band edges, with BoltzTraP2's limit on the Fermi function's argument (fd._FD_XMAX) set to 60. For the second set, our script finds the mean squared velocity at each energy in bins of 0.005 meV, on up to eight randomly shifted k-meshes.", "BoltzTraP2 interpolated the bands from 3,013 k-points that symmetry leaves distinct, and misses further points in and around the overlap by about 4 meV. The crystal's lattice planes lie up to 14.9 Å apart, so each k-point near a band edge was put on a line of 16 across the zone, at right angles to those planes. As a check, the sums were repeated with lines of half as many, and with a Fourier series that is smoother from one line to the next, and on a coarser mesh of the interpolated bands, each time with other random shifts. That changes the given tables of Seebeck coefficients and conductivities by 2% or less, with a coefficient's size taken as at least 86 μV/K and at most 500.", "If the real crystal has a gap, even HSE06 may leave it too narrow or closed, since the structure was relaxed without one, which can move the bonds that set it.", "The undoped crystal's own electrons and holes change the coefficient by 10 μV/K or more up to 10²¹ per cm³ at 300 K, up to 10²¹ at 600 K and up to 10²¹ at 900 K, and the second set's often at heavier doping and lower temperature too. Those values, of which some even have their sign reversed, hang on the overlap, and on giving electrons and holes the same relaxation time.", "The undoped values hang on the overlap, and the coefficient above all on the assumption that electrons and holes have the same relaxation time.", "No doping that was calculated gives the coefficient the carriers' own sign, so they have no power factor."]}, "run_times": {"this_property": ["r²SCAN+SOC single point with band energies, 15 runs (16 atoms, 160 k-points): from 38 s (bands at 6 k-points) to 88 s (bands at 64 k-points) on 16 vCPUs (AMD EPYC), summing to 18 min.", "Gaussian-process model of a hybrid's correction to the bands, 5 runs: 1 to 2 s each on 4 vCPUs (Intel Xeon), summing to 8 s.", "HSE06+SOC single point with band energies, 5 runs (16 atoms, 12 k-points, light settings): from 83 s (bands at 9 k-points) to 2.0 min (bands at 12 k-points) on 32 vCPUs (AMD EPYC), summing to 8.8 min.", "r²SCAN+SOC single point with band energies, 31 runs (16 atoms, 160 k-points): from 95 s to 12 min (both of those: bands at 75 k-points) on 16 vCPUs (Intel Xeon), summing to 2.0 h.", "BoltzTraP2, band interpolation and Boltzmann transport, 4 runs (16 atoms, 20 bands): from 52 s (2,038 irreducible k-points) to 1.7 min (3,013 irreducible k-points) on 4 vCPUs, summing to 5.2 min.", "Together these used 42 vCPU-hours."]}}